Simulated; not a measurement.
{"material": "amorphous SiO₂/largely crystalline HfO₂ with an oxide layer of 50% Gd and 50% Ho", "family": "dipole layers between amorphous silica and largely crystalline hafnia", "design": {"dopant": "Ho", "codopant": "Gd", "share": 50}, "added_cations_1e14_per_cm2": {"Gd": 3.63, "Ho": 3.63}, "method": "Learned potentials made this structure. NEP89 quenched the two films, and PET-MAD relaxed them, and then, with every mass set to 25 u, melted the middle of the stack at 5000 K, held it at 3200 K for 4.5 ps, cooled it to 1400 K in 9 ps and then to 100 K, and relaxed it. r²SCAN in VASP at 420 eV (PAW, Γ point, dipole correction) then relaxed it for up to 12 steps, towards 0.12 eV/Å. Atoms tagged 0 stayed where the potentials put them, and those tagged 2 moved as one body. A threshold shift is the vacuum step of a blank, which is the same stack with a layer of HfO₂, less this stack's. The learned potential is poor for open 4f shells, so it melted Y in place of Gd, and only the DFT relaxation tells the two apart. There Gd is trivalent, with its 4f electrons held in the core, so their levels are left out of the gap. The learned potential is poor for open 4f shells, so it melted Y in place of Ho, and only the DFT relaxation tells the two apart. There Ho is trivalent, with its 4f electrons held in the core, so their levels are left out of the gap. Our DFT code has no PAW file of Eu, Gd or Yb with 4f in the core, so VASP calculated these cells. The undoped ones are our DFT code's.", "check_against_measurements": "This method missed its check: for six elements, differences between mean shifts were 0.32 V off, where 0.25 was allowed and predicting no change gives 0.44. That supports a large change's direction, and not its size. The other quantities are unchecked. Measured with Gd alone, in other stacks: about −0.35 V from a cap of unknown dose, though +0.11 V without the gate's silicon overlayer (Caraveo-Frescas et al., Applied Physics Letters, 2012). No measured shift was compared for Ho.", "limits": "There is no silicon channel, gate metal or fixed charge, and the layer was put at the interface by hand. The potentials have no explicit long-range electrostatics. PET-MAD's energies favour large dipoles more than r²SCAN's do, so it probably exaggerates differences between layers. The slab's free faces can set its gap. The melt's height is fixed by an assumed volume for each oxide, which the added thickness mostly repeats.", "note": "This is one small glass. Its step scatters from glass to glass by 0.6 to 1.2 V, depending on the layer, so only the mean of many is a prediction. A state's shares are of its weight inside VASP's PAW spheres, and another division would give other shares.", "caution": "Some of these results are doubtful; see the notes after them.", "zero_of_the_shifts": "The blank only adds HfO₂ to HfO₂, which should shift nothing, yet its vacuum step lies 0.26 ± 0.05 V from that of the stack with no layer, for an unknown cause. So the zero of these shifts is unsure by about that much, and those from the blank were mostly more negative than the measured ones.", "threshold_shift_of_all_cells_V": {"mean": -0.358, "standard_error": 0.07, "cells": 127, "mean_from_the_stack_with_no_layer": -0.099}, "r2SCAN": {"vacuum_step_hafnia_less_silica_eV": -0.694, "slab_gap_eV": 4.162, "highest_filled_state_shares": {"O": 0.94, "Si": 0.0, "Hf": 0.06, "Ho": 0.0, "Gd": 0.0}, "lowest_empty_state_shares": {"O": 0.34, "Si": 0.09, "Hf": 0.07, "Ho": 0.32, "Gd": 0.18}, "threshold_shift_V": -1.23, "largest_force_left_eV_per_angstrom": 0.244, "dopants": {"Gd": {"effective_coordination_number": 5.81, "oxygen_bond_angstrom": 2.318, "share_of_its_oxygens_on_Si": 0.33, "share_of_its_oxygens_on_Hf": 0.75}, "Ho": {"effective_coordination_number": 4.37, "oxygen_bond_angstrom": 2.193, "share_of_its_oxygens_on_Si": 0.75, "share_of_its_oxygens_on_Hf": 0.25}}, "Si_O_Si_bridges": 42, "oxygens_on_one_Si": 14, "O_O_bonds": 0}, "structure_from_the_learned_potentials": {"cell_angstrom": [10.5, 10.5, 29.0], "elements": "O O O O O Si O Si O O O O Si O Si O Si O Si O O O O Si O Si Si Si O Si O O O Si O Si Si O Si Si O O Si O O Si O Si O O O O O O O Si Si O O O O Si O O O O O O Si O O Si O O O O Hf O Hf Hf Hf Hf O O O O O O O Hf O O O O O O Hf O Hf Hf O O O O O O Hf O O O O Hf O Hf O O O Hf O Hf O O O O Hf O O O O O Hf Hf Hf O O Hf Hf O O Hf O Hf Hf Hf O Ho Gd O Ho O O Ho O O Gd O O O O Gd Ho Gd O O", "tags": "11101000101010011001111111101001000111111101001000110011101000000100001011211122222121222121112122121111212211212121222222112212221211111211211211111111111111111111", "positions_angstrom": [[3.734, 2.147, 9.933], [2.347, 7.68, 9.727], [4.252, 6.58, 13.738], [7.817, 4.798, 7.896], [10.29, 3.38, 11.84], [1.522, 1.25, 6.145], [5.402, 3.393, 7.639], [4.64, 0.647, 6.276], [6.767, 0.905, 12.586], [2.52, 8.545, 5.325], [4.112, 4.567, 9.681], [1.077, 5.396, 6.626], [4.402, 0.803, 9.341], [9.558, 6.74, 7.857], [8.636, 4.002, 6.74], [9.749, 0.922, 9.424], [2.58, 6.784, 13.859], [3.071, 0.876, 6.031], [10.462, 2.067, 8.499], [2.28, 8.208, 13.093], [0.077, 4.138, 15.109], [7.806, 6.894, 9.797], [2.464, 3.402, 11.685], [8.794, 3.876, 11.296], [1.081, 1.224, 11.31], [0.021, 4.606, 16.745], [6.456, 1.768, 11.22], [1.106, 8.886, 6.043], [9.271, 7.051, 12.046], [4.436, 5.568, 5.644], [0.708, 10.421, 5.582], [0.785, 3.064, 9.5], [4.964, 9.688, 5.643], [10.241, 6.297, 6.438], [1.336, 2.779, 5.54], [7.854, 10.127, 12.57], [5.412, 5.656, 12.919], [7.722, 2.708, 10.774], [4.003, 3.566, 10.984], [10.277, 0.281, 10.839], [1.386, 5.931, 13.09], [9.238, 4.841, 10.013], [2.011, 4.146, 6.172], [0.485, 9.374, 11.043], [1.316, 8.785, 7.669], [4.153, 4.334, 8.124], [4.424, 4.874, 11.956], [5.995, 3.208, 6.115], [0.04, 7.7, 5.66], [4.352, 5.691, 7.265], [1.073, 3.196, 17.002], [9.613, 6.062, 16.123], [7.597, 3.036, 6.009], [9.241, 5.176, 5.77], [3.253, 10.116, 9.417], [1.099, 2.844, 11.047], [7.776, 7.316, 11.401], [9.753, 3.099, 7.481], [7.475, 8.923, 11.546], [5.626, 4.54, 5.25], [3.855, 8.33, 7.564], [4.02, 8.399, 5.934], [4.667, 7.1, 5.198], [5.421, 1.825, 5.511], [1.115, 1.322, 7.69], [5.83, 0.702, 10.188], [2.792, 3.655, 7.525], [5.012, 0.698, 7.861], [2.661, 8.774, 8.586], [3.067, 4.83, 5.13], [6.521, 6.605, 12.19], [8.626, 5.834, 8.826], [3.843, 3.424, 15.222], [7.576, 0.082, 18.04], [2.234, 2.092, 23.869], [9.106, 0.426, 11.913], [3.944, 4.927, 19.653], [5.784, 5.594, 20.155], [7.484, 8.489, 23.442], [2.232, 5.903, 22.346], [0.484, 8.49, 23.444], [0.484, 3.239, 23.444], [7.484, 7.016, 22.054], [2.447, 8.641, 19.361], [0.483, 9.741, 21.859], [3.518, 3.259, 18.828], [0.484, 1.768, 22.054], [5.735, 7.344, 23.868], [0.484, 4.491, 21.861], [3.996, 9.932, 19.749], [9.232, 9.783, 23.815], [3.674, 0.723, 14.079], [3.844, 0.5, 18.067], [4.438, 8.48, 16.86], [9.233, 2.092, 23.867], [0.577, 2.762, 19.498], [3.984, 8.489, 23.445], [7.483, 1.767, 22.053], [7.654, 10.208, 16.021], [5.733, 5.903, 22.346], [7.147, 8.226, 16.527], [9.231, 0.127, 20.152], [9.572, 9.03, 16.142], [5.751, 0.431, 20.28], [2.233, 7.343, 23.87], [5.443, 8.532, 19.549], [5.733, 0.654, 22.343], [9.234, 7.342, 23.869], [4.1, 6.087, 17.952], [1.005, 5.552, 17.761], [3.982, 4.489, 21.863], [0.631, 9.638, 19.694], [7.483, 9.74, 21.858], [0.437, 0.012, 16.03], [3.982, 9.739, 21.86], [2.178, 5.661, 20.203], [2.231, 9.784, 23.818], [2.233, 0.654, 22.344], [0.484, 7.017, 22.055], [9.234, 0.654, 22.343], [5.734, 2.093, 23.868], [5.733, 4.535, 23.82], [9.244, 5.596, 20.196], [7.463, 2.94, 19.253], [7.484, 3.239, 23.444], [3.984, 1.767, 22.055], [2.272, 1.198, 16.37], [3.983, 7.016, 22.058], [7.481, 4.49, 21.861], [2.231, 4.534, 23.821], [7.54, 4.809, 19.345], [9.234, 5.904, 22.345], [7.307, 9.688, 19.77], [0.53, 0.398, 18.102], [5.961, 4.748, 14.157], [5.869, 7.423, 17.952], [3.853, 10.315, 16.17], [9.233, 4.532, 23.817], [7.775, 7.825, 18.99], [8.98, 7.55, 17.32], [5.734, 9.785, 23.817], [0.43, 4.7, 19.615], [2.115, 1.92, 18.347], [3.984, 3.239, 23.445], [5.818, 0.602, 15.674], [0.993, 7.326, 11.285], [9.1, 1.84, 18.385], [0.038, 8.127, 18.502], [9.657, 5.625, 13.856], [5.229, 2.667, 11.83], [9.399, 4.19, 17.931], [4.53, 5.325, 15.78], [8.253, 4.547, 12.62], [0.816, 0.776, 14.195], [1.784, 2.749, 14.936], [2.03, 9.198, 16.008], [6.8, 5.642, 17.607], [9.128, 1.127, 16.185], [2.205, 0.586, 20.183], [5.316, 2.191, 14.182], [2.15, 10.347, 12.845], [2.218, 7.466, 17.463], [2.517, 6.406, 15.436], [7.982, 9.697, 14.07]]}, "structure_after_r2SCAN": {"cell_angstrom": [10.5, 10.5, 29.0], "elements": "O O O O O Si O Si O O O O Si O Si O Si O Si O O O O Si O Si Si Si O Si O O O Si O Si Si O Si Si O O Si O O Si O Si O O O O O O O Si Si O O O O Si O O O O O O Si O O Si O O O O Hf O Hf Hf Hf Hf O O O O O O O Hf O O O O O O Hf O Hf Hf O O O O O O Hf O O O O Hf O Hf O O O Hf O Hf O O O O Hf O O O O O Hf Hf Hf O O Hf Hf O O Hf O Hf Hf Hf O Ho Gd O Ho O O Ho O O Gd O O O O Gd Ho Gd O O", "tags": "11101000101010011001111111101001000111111101001000110011101000000100001011211122222121222121112122121111212211212121222222112212221211111211211211111111111111111111", "positions_angstrom": [[3.698, 2.144, 9.92], [2.366, 7.656, 9.71], [4.126, 6.718, 13.594], [7.817, 4.798, 7.896], [10.262, 3.318, 11.831], [1.522, 1.25, 6.145], [5.402, 3.393, 7.639], [4.64, 0.647, 6.276], [6.757, 0.958, 12.528], [2.52, 8.545, 5.325], [4.114, 4.566, 9.684], [1.077, 5.396, 6.626], [4.387, 0.806, 9.335], [9.558, 6.74, 7.857], [8.636, 4.002, 6.74], [9.672, 0.961, 9.384], [2.452, 6.885, 13.74], [3.071, 0.876, 6.031], [10.462, 2.067, 8.499], [2.108, 8.283, 12.953], [-0.112, 4.324, 15.026], [7.751, 6.896, 9.731], [2.434, 3.313, 11.705], [8.803, 3.902, 11.298], [1.038, 1.147, 11.247], [-0.073, 4.847, 16.64], [6.472, 1.812, 11.163], [1.106, 8.886, 6.043], [9.167, 7.135, 11.976], [4.436, 5.568, 5.644], [0.708, 10.421, 5.582], [0.788, 3.061, 9.5], [4.964, 9.688, 5.643], [10.241, 6.297, 6.438], [1.336, 2.779, 5.54], [7.782, 10.141, 12.51], [5.295, 5.755, 12.85], [7.738, 2.75, 10.734], [3.964, 3.553, 10.971], [10.208, 0.242, 10.756], [1.275, 5.979, 13.009], [9.264, 4.88, 10.025], [2.011, 4.146, 6.172], [0.357, 9.309, 10.772], [1.316, 8.785, 7.669], [4.153, 4.334, 8.124], [4.291, 4.851, 12.004], [5.995, 3.208, 6.115], [0.04, 7.7, 5.66], [4.352, 5.691, 7.265], [1.012, 3.449, 16.854], [9.543, 6.319, 16.031], [7.597, 3.036, 6.009], [9.241, 5.176, 5.77], [3.248, 10.117, 9.401], [1.066, 2.778, 11.045], [7.681, 7.368, 11.313], [9.753, 3.099, 7.481], [7.354, 8.967, 11.465], [5.626, 4.54, 5.25], [3.855, 8.33, 7.564], [4.02, 8.399, 5.934], [4.667, 7.1, 5.198], [5.421, 1.825, 5.511], [1.115, 1.322, 7.69], [5.831, 0.743, 10.149], [2.792, 3.655, 7.525], [5.012, 0.698, 7.861], [2.661, 8.774, 8.586], [3.067, 4.83, 5.13], [6.41, 6.629, 12.053], [8.626, 5.834, 8.826], [3.75, 3.602, 15.179], [7.496, 0.333, 17.901], [2.177, 2.385, 23.709], [9.092, 0.371, 11.889], [3.876, 5.17, 19.529], [5.71, 5.879, 20.011], [7.427, 8.783, 23.282], [2.175, 6.196, 22.187], [0.426, 8.784, 23.285], [0.427, 3.532, 23.284], [7.427, 7.31, 21.894], [2.386, 8.959, 19.236], [0.426, 10.034, 21.7], [3.458, 3.536, 18.647], [0.427, 2.061, 21.895], [5.678, 7.638, 23.708], [0.427, 4.784, 21.702], [3.937, 10.248, 19.606], [9.174, 10.077, 23.656], [3.626, 0.874, 13.978], [3.762, 0.781, 17.913], [4.369, 8.718, 16.728], [9.175, 2.385, 23.708], [0.535, 3.035, 19.348], [3.927, 8.782, 23.286], [7.425, 2.06, 21.894], [7.593, 10.407, 15.908], [5.676, 6.196, 22.186], [7.089, 8.467, 16.456], [9.166, 0.423, 20.01], [9.506, 9.245, 16.068], [5.688, 0.725, 20.132], [2.176, 7.636, 23.711], [5.371, 8.847, 19.394], [5.675, 0.947, 22.184], [9.176, 7.636, 23.71], [4.06, 6.318, 17.826], [0.923, 5.795, 17.648], [3.924, 4.782, 21.703], [0.577, 9.931, 19.563], [7.426, 10.033, 21.699], [0.371, 0.226, 15.933], [3.924, 10.032, 21.701], [2.126, 5.936, 20.049], [2.174, 10.078, 23.659], [2.176, 0.947, 22.185], [0.427, 7.31, 21.896], [9.176, 0.948, 22.183], [5.676, 2.387, 23.709], [5.676, 4.828, 23.661], [9.197, 5.881, 20.052], [7.327, 3.223, 19.099], [7.426, 3.532, 23.285], [3.926, 2.06, 21.896], [2.176, 1.431, 16.211], [3.926, 7.309, 21.898], [7.424, 4.783, 21.702], [2.173, 4.827, 23.662], [7.484, 5.078, 19.246], [9.176, 6.197, 22.186], [7.234, 9.965, 19.636], [0.487, 0.664, 17.969], [5.878, 4.948, 14.143], [5.794, 7.679, 17.849], [3.78, 10.55, 16.047], [9.176, 4.826, 23.658], [7.696, 8.113, 18.896], [8.902, 7.782, 17.251], [5.677, 10.078, 23.658], [0.376, 4.961, 19.492], [2.047, 2.2, 18.176], [3.926, 3.532, 23.286], [5.757, 0.796, 15.568], [0.903, 7.344, 11.167], [9.0, 2.11, 18.237], [-0.032, 8.408, 18.406], [9.526, 5.832, 13.817], [5.256, 2.734, 11.746], [9.32, 4.442, 17.836], [4.387, 5.52, 15.692], [8.248, 4.597, 12.603], [0.734, 0.932, 14.073], [1.65, 2.994, 14.731], [1.98, 9.426, 15.811], [6.806, 5.941, 17.518], [9.076, 1.322, 16.032], [2.154, 0.886, 20.041], [5.263, 2.41, 14.104], [2.102, 10.426, 12.87], [2.14, 7.719, 17.375], [2.422, 6.575, 15.331], [7.847, 9.688, 14.01]]}, "notes_on_the_results": {"known_limit": "Where our DFT code holds a lanthanide's 4f shell in the core, it uses pslibrary's PAW files with an added f projector. That projector was set by agreement with VASP, so a repeat in VASP isn't wholly independent. "}, "run_times": ["melt and quench of 2 cells with the learned potential PET-MAD, 64 runs (164 atoms): 2,110 to 5,670 s each on 4 vCPUs (AMD EPYC, Intel Xeon).", "r²SCAN relaxation in VASP, 128 runs (164 atoms): 1,532 to 10,243 s each on 16 vCPUs (AMD EPYC, Intel Xeon).", "HSE06 single point in VASP, 4 runs (164 atoms): 1,679 to 2,540 s each on 16 vCPUs (AMD EPYC, Intel Xeon)."]}